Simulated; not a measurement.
{"formula": "LiFeGe2O6", "space_group": "C2/c", "property": "magnetic ordering temperature, exchange couplings and magnons", "method": {"name": "r²SCAN+U (U = 2.5 eV on Fe) fit to collinear orders' energies, with a classical Monte Carlo", "program": "The DFT code and UppASD 6.0.2", "known_error": "On oxides and fluorides with a U it was mostly too low, and came within a quarter of the measured ordering temperature for 7 of 9 in our first test but only 1 of 11 in a second, where it gave 0.1 to 2 times the measured one, and it was far too high for a ferromagnetic iodide."}, "notes": ["The couplings are from the energies of collinear orders, with the relaxed crystal held. 14 runs were made, in cells of up to 40 atoms. The k-meshes have 24 to 48 points.", "The magnons are from linear spin-wave theory without anisotropy.", "The Curie–Weiss temperature is much rougher than an ordering temperature, and can have the wrong sign where couplings compete.", "A coupling's neighbours are the number of such pairs that an atom of its first site has, on average.", "With the same couplings, quantum spins S would have mean-field and Curie–Weiss temperatures (S + 1)/S times as large as these classical ones.", "With a U the couplings and magnons may still be too strong. Classical spins order too low, which can hide that in the temperature.", "The remaining notes are on the crystal's structure and ground state.", "In our tests on oxides, the gap in r²SCAN with a U missed measured ones by 0.5 eV on average, and was about as often too wide as too narrow.", "r²SCAN+U can choose the wrong magnetic order, or give one to a crystal that really has none."], "caution": "The crystal's structure or ground state is in some doubt; see the notes after the results.", "structure": {"cell": {"a": 9.68, "b": 8.848, "c": 5.223, "beta": 102.96}, "sites": [["Li", "4e", 0, 0.2361, 0.25], ["Fe", "4e", 0, 0.6019, 0.25], ["Ge", "8f", 0.2009, 0.0921, 0.7812], ["O", "8f", 0.1124, 0.4183, 0.1263], ["O", "8f", 0.1226, 0.2534, 0.63], ["O", "8f", 0.1402, 0.0639, 0.0735]], "relaxed_in": "r²SCAN+U (U = 2.5 eV on Fe)", "starting_structure": "a calculated one from the Materials Project"}, "values": {"neel_temperature_K": 17, "mean_field_temperature_K": 31, "curie_weiss_temperature_K": -51, "model_keeps_the_order": true, "magnon_bandwidth_meV": 4.1, "fastest_magnon_speed_km_per_s": 2.0, "slowest_magnon_speed_km_per_s": 0.45, "mean_spins_with_what_they_induce_μB": {"Fe": 5.0}, "chief_couplings": [{"pair": "Fe–Fe", "distance_Å": 3.17, "neighbours": 2, "spins": "opposed", "J_meV": -2.29}, {"pair": "Fe–Fe", "distance_Å": 5.22, "neighbours": 2, "spins": "parallel", "J_meV": -0.08}, {"pair": "Fe–Fe", "distance_Å": 5.61, "neighbours": 2, "spins": "opposed", "J_meV": -2.53}, {"pair": "Fe–Fe", "distance_Å": 6.54, "neighbours": 2, "spins": "opposed", "J_meV": -0.49}, {"pair": "Fe–Fe", "distance_Å": 6.56, "neighbours": 4, "spins": "parallel", "J_meV": -0.59}]}, "measured": ["Measured on LiFeGe2O6 (P21/c): Néel temperature 20.2 K."], "ground_state": {"method": "r²SCAN+U", "program": "dft", "energy_above_hull_meV_per_atom": 13, "magnetic_order": "antiferromagnetic"}, "notes_on_the_results": {"notes": ["They are fitted to E = −Σ J e·e over pairs of unit vectors, so a positive J favours parallel spins. There are 5 couplings, out to 6.6 Å, which take in those of longer bonds. The fit misses the energies by 0.06 meV per spin, where those energies span 11 meV per spin.", "All of one atom's couplings add up to: Fe +8.11 meV. In such a sum each counts as positive where it favours this order. In the model, parallel spins lie 11 meV per spin above this order, with the structure held.", "In the model this order is stable against every small turn, so no spiral, canting or other order lies lower.", "The remaining notes are on the crystal's structure and ground state.", "Another structure of this formula, a measured one (COD 9013617) in space group P2_1/c, lies 5 meV per atom below the crystal."]}, "run_times": {"this_property": ["r²SCAN+U single point, 2 runs (20 atoms, 48 k-points, spin-polarised): 14 to 22 s each on 4 vCPUs (AMD EPYC).", "r²SCAN+U single point, 12 runs (40 atoms, spin-polarised): from 10 s to 16 s (both of those: 24 k-points) on 16 vCPUs (AMD EPYC), summing to 2.7 min.", "UppASD, classical Heisenberg Monte Carlo temperature scan with the model's ground state and spin waves (2 spins and 12 couplings per cell, supercells of some thousands of spins): 20 s on 16 vCPUs (AMD EPYC).", "Together these used 51 vCPU-minutes."]}}